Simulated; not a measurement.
{"formula": "PtScF7", "space_group": "P2_1/c", "property": "refractive index and optical absorption", "method": {"name": "r²SCAN by independent particles, moved to HSE06's gap, without excitons, local fields, phonons or spin–orbit coupling", "program": "dft", "known_error": "In our tests on 54 crystals with direct gaps over 1.2 eV, it missed the refractive index measured below the gap by 3% on average, while Abbe numbers were about a quarter too high, and absorption near the edge was often only half the measured."}, "notes": ["If p, d or f levels of Pt form a band edge, spin–orbit coupling mixes them, which can brighten a weak or forbidden transition, though not one that parity forbids.", "If this gap lies between the filled and the empty d levels of Pt, excitations within that shell can absorb light far below it.", "The onsets share the error of HSE06's gap. We have no test on such crystals, and in our tests on nine compounds of Pd, Pt or Ir without moments, none an oxide, fluoride or chloride, HSE06 missed the measured gap by 0.3 eV on average, either way.", "The remaining notes are on the crystal's structure and ground state.", "In our tests on compounds of Rh, Ir, Pd, Pt or Au with oxygen or a halogen, the gap in r²SCAN was typically 30 to 50% narrower than HSE06's, which may itself be too wide.", "With spin–orbit coupling a gap in r²SCAN is usually too narrow, so it needn't be nearer the real one than the gap without."], "caution": "Some of these results are doubtful; see the notes after them.", "values": {"refractive_index_at_long_wavelengths": 1.7, "electronic_permittivity": 2.87, "refractive_index_at_589_nm": 1.72, "refractive_index_at_589_nm_by_polarisation": {"along b": 1.71, "at 10° from c": 1.72, "nearly perpendicular to the bc plane": 1.73}, "birefringence_at_long_wavelengths": 0.015, "birefringence_at_589_nm": 0.016, "abbe_number": 41, "onset_of_direct_absorption_at_1_per_μm_eV": 4.59, "onset_above_band_gap_eV": 0.18, "onset_of_direct_absorption_at_10_per_μm_eV": 4.91, "direct_absorption_at_589_nm_per_μm": 0, "efficiency_of_an_ideal_solar_cell_0.5_μm_thick_by_direct_absorption_percent": 0.0}, "structure": {"cell": {"a": 8.297, "b": 5.234, "c": 11.494, "beta": 116.33}, "sites": [["Pt", "4e", 0.2302, 0.2333, 0.4572], ["Sc", "4e", 0.3168, 0.7333, 0.2369], ["F", "4e", 0.0293, 0.7005, 0.1395], ["F", "4e", 0.1994, 0.0714, 0.0879], ["F", "4e", 0.2142, 0.5379, 0.3574], ["F", "4e", 0.2429, 0.5849, 0.0483], ["F", "4e", 0.2499, 0.0432, 0.3181], ["F", "4e", 0.4712, 0.0873, 0.7674], ["F", "4e", 0.4882, 0.2544, 0.5514]], "relaxed_in": "r²SCAN", "starting_structure": "a guess, made by putting other elements into another crystal's structure, and relaxing or resizing it with learned potentials"}, "ground_state": {"method": "r²SCAN", "program": "dft", "energy_above_hull_meV_per_atom": 0, "magnetic_order": "none"}, "notes_on_the_results": {"notes": ["Every transition is moved up by 1.69 eV, which makes the least direct gap 4.44 eV, as in HSE06. The band gap in HSE06 is 4.41 eV, and without phonons nothing is absorbed between the two.", "The transition across r²SCAN's least direct gap, at Γ, is forbidden or nearly so: its Kane energy 2|p|²/m is under 0.01 eV. No transition at that point up to 3.0 eV higher has a mean Kane energy of 1 eV.", "The polarisations' onsets lie close together: their spread, from where one reaches 1 per μm to where all do, is 0.04 eV.", "Up to 11 eV, the mean ε₂, smoothed by 0.1 eV, has peaks of 0.81 at 5.0 eV, 2.9 at 7.5 eV and 6.8 at 9.1 eV.", "Spin–orbit coupling, which is left out, narrows the least direct gap by 0.17 eV, and may move the onsets by as much.", "The remaining notes are on the crystal's structure and ground state.", "The ground state's band edges weren't searched for again with spin–orbit coupling, so its gap with that may be too wide."]}, "run_times": {"this_property": ["HSE06 single point with band energies (36 atoms, 30 k-points, bands at 8 k-points): 55 s on 16 vCPUs (AMD EPYC).", "r²SCAN single point with independent-particle optics (36 atoms, 36 k-points, 18-point k-mesh for the optics, 296 bands, k·p interpolation between the k-points): 53 s on 16 vCPUs (AMD EPYC).", "r²SCAN single point with independent-particle optics (36 atoms, 36 k-points, 1 k-point for the optics, 95 empty bands): 22 s on 16 vCPUs (AMD EPYC).", "Together these used 35 vCPU-minutes."]}}